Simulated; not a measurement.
{"formula": "RbLiSr2Br6", "space_group": "R3", "property": "effective masses", "method": {"name": "r²SCAN+rVV10 without spin–orbit coupling or phonons, as the bare bands' conductivity masses, averaged over each edge's carriers at 300 K", "program": "The DFT code and BoltzTraP2 26.3.1", "known_error": "We have no test on bands as narrow as its holes', whose masses depend strongly on the functional, and whose real carriers often hop as small polarons, while in our tests the electrons' masses of 12 semiconductors were 8% off HSE06's."}, "notes": ["A carrier's mass is the harmonic mean over directions.", "The distance to the next band is the least at one k-point, among the states within 0.1 eV of the edge.", "Coordinates of k are in the reciprocal axes of the conventional cell.", "The remaining notes are on the crystal's structure and ground state.", "The gap of a halide in r²SCAN+rVV10 is typically 25 to 35% too narrow, by our tests."], "structure": {"cell": {"a": 7.693, "c": 20.519}, "sites": [["Rb", "3a", 0, 0, 0], ["Li", "3a", 0, 0, 0.4725], ["Sr", "3a", 0, 0, 0.2797], ["Sr", "3a", 0, 0, 0.795], ["Br", "9b", 0.0162, 0.3293, 0.5466], ["Br", "9b", 0.0309, 0.6164, 0.0523]], "relaxed_in": "r²SCAN+rVV10", "starting_structure": "a calculated one from the Alexandria database"}, "values": {"electron_mass_mₑ": 0.38, "electron_masses_by_direction_mₑ": {"in the ab plane": 0.38, "along c": 0.4}, "electron_density_of_states_mass_mₑ": 0.38, "effective_density_of_conduction_states_at_300_K_per_cm3": 5.8e+18, "conduction_bottom_at": "Γ", "distance_to_the_next_conduction_band_eV": 1.21, "hole_mass_mₑ": 7.5, "hole_masses_by_direction_mₑ": {"in the ab plane": 7.3, "along c": 7.8}, "hole_density_of_states_mass_mₑ": 16, "effective_density_of_valence_states_at_300_K_per_cm3": 1.7e+21, "valence_top_at": "zone-boundary point k = (0.5, 0, 0.5)", "distance_to_the_next_valence_band_eV": 0.0}, "ground_state": {"method": "r²SCAN+rVV10", "program": "dft", "energy_above_hull_meV_per_atom": 90, "magnetic_order": "none"}, "notes_on_the_results": {"notes": ["The valence band comes within 0.02 eV of its top at Γ too."]}, "run_times": {"this_property": ["r²SCAN+rVV10 single point with band energies (10 atoms, 3×3×3 k-mesh, bands at 35 k-points): 23 s on 4 vCPUs (Intel Xeon).", "r²SCAN+rVV10 single point with band energies, 4 runs (10 atoms, 3×3×3 k-mesh): from 16 s (bands at 255 k-points) to 31 s (bands at 320 k-points) on 16 vCPUs (Intel Xeon), summing to 88 s.", "BoltzTraP2, band interpolation and Boltzmann transport (10 atoms, 9 bands, 334 irreducible k-points): 5 s on 4 vCPUs (Intel Xeon).", "Together these used 25 vCPU-minutes."]}}